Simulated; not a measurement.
{"series": "Guests put into the same voids of amorphous TiSi, in which only the guest changes", "guest": "Pd", "host": "amorphous TiSi", "what": "One extra Pd atom, put in turn into each cell's roomiest void and the roomiest that lies 4.5 Å or more from that, and the lowest way that was found out of the place in which it comes to rest. That can be the site of a host atom, which it has pushed away. These are single hops, often uphill or with neighbours moving too, and not a path across the film.", "method": "Plane-wave PAW DFT in our DFT code, in neutral cells at the host's own lattice, with a Gaussian smearing of 0.1 eV and no vibrational terms. r²SCAN relaxed the atoms to about 0.025 eV/Å, and ran climbing-image elastic bands to 0.06, at the one k-point (¼, ¼, ¼) and without the program's default test that a top has only one unstable direction. Its energies are single points with a search for lower electronic states, on a shifted 2×2×2 mesh, with a smooth cutoff centred on 510 eV, and are extrapolated to no smearing. PBEsol and RPBE have the same structures, scaled to the host's volume in that functional, with no relaxation or search of their own, so a very low barrier can come out negative. They start from r²SCAN's state, or for a foreign guest from V to Ni afresh, with a moment on it.", "search": "The learned potential PET-MAD-S 1.6 let the guest fall, up to six times, to any lower state that it found within 2 Å or behind a barrier under 0.3 eV. It then pulled it in up to 16 directions until it rested in a well 2 Å or more away, and relaxed up to six of those paths. r²SCAN ran up to four of the lowest. From r²SCAN's start, another learned potential then made bands to up to 32 points around the guest, and r²SCAN ran up to three of the lowest. Where r²SCAN met a lower start, both searches proposed again from there, for up to six rounds in all. r²SCAN's lowest band from the last start that moves the guest 1.8 Å or more is given, with any that ends in a well preferred. In 2 of the voids a like guest's result pointed to a much lower path or site, so its path, or its whole structure with this guest in its place, was tried too, with more rounds from any lower start. ", "definitions": "The solution energy is the cell's with the guest, less the host's and that of an atom of the guest's element. Where the host relaxed to a lower state once the guest was taken out, that state is the reference (host_settled_by_eV). The barrier is the path's top over its start, and the top over the element is the sum of those two. Any settling of the glass along the path counts in its top and end. An element's reference is its crystal, relaxed in each functional: face-centred cubic Pd (μB an atom: 0.4 in r²SCAN, 0.2 in PBEsol, 0.4 in RPBE, though the real metal is no magnet). A rate is (kT/h) exp(−barrier/kT), with that prefactor assumed, for a guest that is already at the start. It ignores the hop back, and so is no rate of diffusion. Neighbours lie within 0.45 Å of the sum of the two covalent radii. Charges and volumes are Bader's, and are null where the program warned of unstable basins at or beside the guest, and for Be, whose charges proved erratic. Moments are Hirshfeld's, and in a host that is otherwise no magnet a small one on the cell alone may be an artefact. atoms_near lists those within 3.6 Å of the guest, by their x, y and z from it in Å. band is at the one k-point, and gives each image's distance of the guest from its start in Å, and its energy in eV. Of the other bands, an unfinished one was usually stopped as too high, so its top is no saddle, and one to no well ends under 0.05 eV below its top. band's_warnings are the program's own codes. estimated_change_at_a_relaxed_volume_eV comes from the pressures and the bulk modulus, and isn't included in any value.", "lab_check": "This missed its check. It rests on three loose measurements of Cu's activation energy, with a mark of 25% on average. The last probably includes the energy of solution, and our mean top over the element is 58% under it. We found no value that we could use for amorphous Ta–N, Ta–Si–N, Ti–Si–N, W–N or a carbide. In 32 scored cases in metallic glasses the same barrier was on average 53% off, and too low in all. So these single hops' barriers and rates shouldn't be taken for those of long-range diffusion. No solution energy was checked.", "known_errors": "Sites differ, so in nitrides and carbides a case's mean solution energy has a standard error of about 0.24 eV (34% of its typical size), and its mean barrier one of 0.23 eV (18%). In other hosts those are 0.16 eV (26%) and 0.18 eV (16%). A missed path leaves a barrier too high, and a missed site leaves a solution energy too high and usually its barrier too low. A settling of the glass that no run exposed counts as binding, and leaves a solution energy too low. The later rounds of the search lowered the first round's top by over 0.1 eV in 161 of 791 voids. In 5% of hops the motion across the top is chiefly the host's, so the barrier of the guest's own step may differ. In 15 cases, a search twice as hard from another seed moved 90 solution energies by a mean of 0.24 eV (31% of their mean size): 22 down and 14 up by over 0.1 eV, and at worst by 2.0. It moved 88 barriers by a mean of 0.29 eV (22% of their mean size): 22 down and 24 up by over 0.1 eV, and at worst by 2.5. It moved those 15 cases' mean barriers by a mean of 0.16 eV (12% of their mean size). Going from the one k-point to the mesh moved 1309 barriers of voids and vacancies by a mean of 0.05 eV (5% of their mean size), and a 3×3×3 mesh then moved 16 voids' barriers by a mean of 0.02 eV (1% of their mean size). VASP's r²SCAN, on the same structures, differed from 23 barriers by a mean of 0.005 eV (0.5% of their mean size). The test of a top's order left 13 voids' barriers unchanged, 12 of them in metallic glasses. Three more, in trial cells of nitrides, gave no comparison, as the repeat found a lower start. No larger cell was tried.", "the_host": {"cells": "3 periodic cells with no surface, chosen from four or five for a low energy and no strong Bragg peak, though so small a cell can be partly ordered or demixed. Learned potentials quenched them from the melt (NEP89, under 1 GPa, at about 2, 10 and 30 K/ps). The learned PET-MAD-S 1.6 annealed each briefly and kept whichever of 450 or more local disturbances, swaps of unlike atoms among them, lowered it, and r²SCAN relaxed it to about zero stress. Such a glass can still settle further, and a deposited film can be more porous, less pure or crystalline.", "atoms_in_a_cell": {"Si": 54, "Ti": 54}, "in_r²SCAN_without_spin": {"density_g_cm3": 4.21, "one_cell's_rough_bulk_modulus_GPa": 140, "states_at_the_Fermi_level_per_eV_and_atom": 0.58, "mean_Bader_charges_e": {"Si": -1.16, "Ti": 1.16}}}, "over_the_voids": {"solution_energy_eV": {"count": 6, "mean": {"r²SCAN": -0.72, "PBEsol": -0.72, "RPBE": -0.67}, "r²SCAN's_range": [-1.17, 0.12], "r²SCAN's_standard_error": 0.2, "methods'_agreement_beyond_0.05_eV": {"on_each_member's_sign": {"agree": 5, "disagree": 1}, "on_each_pair's_order": {"agree": 14, "disagree": 0, "too_close_to_tell": 1}}}, "barrier_eV": {"count": 6, "mean": {"r²SCAN": 1.14, "PBEsol": 1.14, "RPBE": 1.05}, "r²SCAN's_range": [0.64, 1.8], "r²SCAN's_standard_error": 0.18, "methods'_agreement_beyond_0.05_eV": {"on_each_member's_sign": {"agree": 6, "disagree": 0}, "on_each_pair's_order": {"agree": 14, "disagree": 0, "too_close_to_tell": 1}}}, "top_over_the_element_eV": {"count": 6, "mean": {"r²SCAN": 0.41, "PBEsol": 0.43, "RPBE": 0.37}, "r²SCAN's_range": [-0.18, 0.95], "r²SCAN's_standard_error": 0.18, "methods'_agreement_beyond_0.05_eV": {"on_each_member's_sign": {"agree": 6, "disagree": 0}, "on_each_pair's_order": {"agree": 14, "disagree": 0, "too_close_to_tell": 1}}}}, "voids": [{"cell": 1, "solution_energy_eV": {"r²SCAN": -1.02, "PBEsol": -1.06, "RPBE": -0.95}, "barrier_eV": {"PBEsol": 1.25, "RPBE": 1.16}, "top_over_the_element_eV": {"PBEsol": 0.19, "RPBE": 0.21}, "end_over_start_eV": {"PBEsol": 0.92, "RPBE": 0.84}, "log10_of_the_hop's_rate_per_s": {"100 °C": {"r²SCAN": -3.6, "PBEsol": -4.0, "RPBE": -2.8, "spread": 1.2}, "400 °C": {"r²SCAN": 4.0, "PBEsol": 3.8, "RPBE": 4.5, "spread": 0.7}}, "host_settled_by_eV": {"r²SCAN": 0.14}, "in_r²SCAN": {"start's_distance_from_the_void_Å": 0.6, "at_the_start": {"neighbours": {"Si": {"count": 6, "shortest_Å": 2.3, "mean_Å": 2.45}, "Ti": {"count": 5, "shortest_Å": 2.82, "mean_Å": 3.08}}, "charge_e": -1.3, "volume_Å³": 18.5, "moment_μB": 0.0, "atoms_near": "Si -1.60 -0.14 1.65; Si 1.56 -0.17 -1.74; Si 0.03 2.30 -0.78; Si -2.07 -0.24 -1.29; Si 1.81 -1.76 0.18; Si 1.91 1.65 0.75; Ti 1.24 -0.56 2.47; Ti -0.20 -2.46 -1.49; Ti -0.50 2.18 1.92; Ti -0.77 -2.84 1.57; Ti -0.03 1.24 -3.17"}, "host_atoms_displaced_over_1_Å_at_the_start": {"Si": 2, "Ti": 1}, "rise_in_the_cell's_pressure_on_insertion_GPa": 1.29, "estimated_change_at_a_relaxed_volume_eV": {"solution_energy": -0.09, "barrier": -0.03}, "at_the_top": {"neighbours": {"Si": {"count": 6, "shortest_Å": 2.29, "mean_Å": 2.47}, "Ti": {"count": 5, "shortest_Å": 2.61, "mean_Å": 2.93}}, "charge_e": -1.34, "volume_Å³": 17.7, "moment_μB": 0.0, "atoms_near": "Si -1.88 -0.02 1.31; Si 2.41 0.17 0.05; Si 0.48 -0.87 2.23; Si -1.58 0.58 -1.88; Si 0.92 2.24 0.78; Si 1.38 -0.95 -1.96; Ti 1.04 1.59 -1.79; Ti 0.83 -2.57 0.23; Ti -1.46 2.52 -0.14; Ti -1.25 -2.13 -1.68; Si -1.40 -2.43 1.32; Ti -0.09 1.37 3.13"}, "moving_most_across_the_top": "Si, 2.3 Å from the guest", "at_the_end": {"neighbours": {"Si": {"count": 6, "shortest_Å": 2.27, "mean_Å": 2.54}, "Ti": {"count": 5, "shortest_Å": 2.65, "mean_Å": 2.8}}, "charge_e": -1.43, "volume_Å³": 18.1, "moment_μB": 0.0}, "jump_Å": 2.62, "neighbours_left_behind": 6, "other_atoms_that_moved_over_1_Å": ["Si 2.0", "Si 1.2"], "band": [[0.0, 0.0], [0.4, 0.15], [0.7, 0.37], [1.2, 0.35], [1.8, 0.38], [1.8, 0.77], [1.8, 1.01], [1.9, 1.21], [2.0, 1.29], [2.3, 1.16], [2.6, 0.93]], "other_bands'_tops_eV": ["1.39", "1.39", "1.76", "1.55 (unfinished)", "1.92 (unfinished)"], "proposed_paths_that_gave_no_band": 1, "moved_with_spin": false, "rise_in_the_cell's_pressure_from_start_to_top_GPa": 0.25}}, {"cell": 1, "took_the_site_of_a_host_atom": "Si", "solution_energy_eV": {"r²SCAN": -0.83, "PBEsol": -0.57, "RPBE": -0.75}, "barrier_eV": {"r²SCAN": 0.64, "PBEsol": 0.49, "RPBE": 0.54}, "top_over_the_element_eV": {"r²SCAN": -0.18, "PBEsol": -0.08, "RPBE": -0.21}, "end_over_start_eV": {"r²SCAN": 0.19, "PBEsol": 0.18, "RPBE": 0.12}, "log10_of_the_hop's_rate_per_s": {"100 °C": {"r²SCAN": 4.2, "PBEsol": 6.2, "RPBE": 5.6, "spread": 2.0}, "400 °C": {"r²SCAN": 8.3, "PBEsol": 9.5, "RPBE": 9.1, "spread": 1.2}}, "in_r²SCAN": {"start's_distance_from_the_void_Å": 2.1, "at_the_start": {"neighbours": {"Si": {"count": 4, "shortest_Å": 2.27, "mean_Å": 2.43}, "Ti": {"count": 7, "shortest_Å": 2.57, "mean_Å": 2.99}}, "charge_e": null, "moment_μB": 0.0}, "host_atoms_displaced_over_1_Å_at_the_start": {"Si": 3, "Ti": 1}, "rise_in_the_cell's_pressure_on_insertion_GPa": 1.94, "estimated_change_at_a_relaxed_volume_eV": {"solution_energy": -0.13, "barrier": -0.01}, "at_the_top": {"neighbours": {"Si": {"count": 4, "shortest_Å": 2.3, "mean_Å": 2.37}, "Ti": {"count": 5, "shortest_Å": 2.69, "mean_Å": 2.85}}, "charge_e": -1.36, "volume_Å³": 19.7, "moment_μB": 0.0, "atoms_near": "Si -1.21 1.03 -1.66; Si -0.91 -1.83 1.15; Si 0.23 2.37 0.18; Si 1.77 -1.62 0.53; Ti 2.33 0.86 1.05; Ti -0.22 1.02 2.53; Ti 0.12 -2.32 -1.47; Ti -2.54 -1.40 -0.86; Ti -2.41 1.80 0.45; Si 2.50 1.64 -1.46; Si 1.32 0.02 -3.30"}, "moving_most_across_the_top": "the guest", "at_the_end": {"neighbours": {"Si": {"count": 5, "shortest_Å": 2.38, "mean_Å": 2.59}, "Ti": {"count": 7, "shortest_Å": 2.68, "mean_Å": 3.04}}, "charge_e": -0.97, "volume_Å³": 19.8, "moment_μB": 0.0}, "jump_Å": 3.65, "neighbours_left_behind": 8, "other_atoms_that_moved_over_1_Å": ["Si 2.4", "Si 2.1", "Si 1.2"], "band": [[0.0, 0.0], [1.0, 0.27], [1.6, 0.52], [1.9, 0.18], [2.8, 0.68], [3.3, 0.47], [3.6, 0.2]], "other_bands'_tops_eV": ["1.35 (unfinished)", "1.35 (unfinished)", "1.67 (unfinished)", "2.04 (unfinished)", "2.57 (unfinished)"], "moved_with_spin": false, "rise_in_the_cell's_pressure_from_start_to_top_GPa": 0.09}}, {"cell": 2, "solution_energy_eV": {"r²SCAN": -1.17, "PBEsol": -1.19, "RPBE": -1.08}, "barrier_eV": {"r²SCAN": 1.8, "PBEsol": 1.85, "RPBE": 1.64}, "top_over_the_element_eV": {"r²SCAN": 0.63, "PBEsol": 0.66, "RPBE": 0.56}, "end_over_start_eV": {"r²SCAN": 0.99, "PBEsol": 1.0, "RPBE": 0.95}, "log10_of_the_hop's_rate_per_s": {"100 °C": {"r²SCAN": -11.4, "PBEsol": -12.1, "RPBE": -9.3, "spread": 2.8}, "400 °C": {"r²SCAN": -0.3, "PBEsol": -0.7, "RPBE": 0.8, "spread": 1.5}}, "in_r²SCAN": {"start's_distance_from_the_void_Å": 0.4, "at_the_start": {"neighbours": {"Si": {"count": 4, "shortest_Å": 2.3, "mean_Å": 2.36}, "Ti": {"count": 7, "shortest_Å": 2.64, "mean_Å": 3.03}}, "charge_e": -1.32, "volume_Å³": 18.9, "moment_μB": 0.0, "atoms_near": "Si 1.73 -0.63 1.38; Si -1.73 -1.47 0.54; Si 0.77 -0.85 -2.05; Si -1.50 1.84 -0.59; Ti 0.19 1.97 1.74; Ti -1.88 -0.71 -1.87; Ti -0.26 -1.48 2.67; Ti 0.60 1.86 -2.37; Si 1.95 2.37 -0.33; Ti -2.64 0.68 1.50; Ti 0.17 -3.10 -0.85; Si 2.64 -1.81 -0.46; Ti 3.08 0.44 -1.38"}, "host_atoms_displaced_over_1_Å_at_the_start": {}, "rise_in_the_cell's_pressure_on_insertion_GPa": 1.1, "estimated_change_at_a_relaxed_volume_eV": {"solution_energy": -0.04, "barrier": -0.05}, "at_the_top": {"neighbours": {"Si": {"count": 3, "shortest_Å": 2.31, "mean_Å": 2.52}, "Ti": {"count": 6, "shortest_Å": 2.47, "mean_Å": 2.93}}, "charge_e": -1.2, "volume_Å³": 21.1, "moment_μB": 0.0, "atoms_near": "Si -0.84 1.31 -1.71; Si -0.79 -2.17 0.38; Ti 1.45 1.03 1.72; Ti -1.77 -0.20 2.06; Ti -0.92 -1.78 -2.10; Si 2.49 -1.25 0.84; Ti 1.45 0.85 -2.60; Si 1.65 -1.73 -2.01; Ti 0.88 2.94 -0.64; Si 2.86 1.37 -0.54; Ti -1.46 2.59 1.34; Ti 0.93 -2.51 2.33"}, "moving_most_across_the_top": "the guest", "at_the_end": {"neighbours": {"Si": {"count": 3, "shortest_Å": 2.32, "mean_Å": 2.44}, "Ti": {"count": 7, "shortest_Å": 2.52, "mean_Å": 2.87}}, "charge_e": -1.29, "volume_Å³": 19.4, "moment_μB": 0.0}, "jump_Å": 2.91, "neighbours_left_behind": 6, "other_atoms_that_moved_over_1_Å": [], "band": [[0.0, 0.0], [0.1, 0.2], [0.2, 0.84], [0.6, 1.42], [1.3, 1.89], [1.9, 1.73], [1.9, 1.68], [2.0, 1.6], [2.2, 1.73], [2.7, 1.22], [2.9, 1.0]], "other_bands'_tops_eV": ["1.89", "2.27 (unfinished)", "2.44 (unfinished)", "2.51 (unfinished)", "2.54 (unfinished)"], "moved_with_spin": false, "rise_in_the_cell's_pressure_from_start_to_top_GPa": 0.54}}, {"cell": 2, "took_the_site_of_a_host_atom": "Ti", "solution_energy_eV": {"r²SCAN": -0.45, "PBEsol": -0.35, "RPBE": -0.34}, "barrier_eV": {"r²SCAN": 1.4, "PBEsol": 1.38, "RPBE": 1.24}, "top_over_the_element_eV": {"r²SCAN": 0.95, "PBEsol": 1.04, "RPBE": 0.9}, "end_over_start_eV": {"r²SCAN": 0.82, "PBEsol": 0.89, "RPBE": 0.76}, "log10_of_the_hop's_rate_per_s": {"100 °C": {"r²SCAN": -6.1, "PBEsol": -5.8, "RPBE": -3.8, "spread": 2.3}, "400 °C": {"r²SCAN": 2.6, "PBEsol": 2.8, "RPBE": 3.9, "spread": 1.3}}, "in_r²SCAN": {"start's_distance_from_the_void_Å": 2.5, "at_the_start": {"neighbours": {"Si": {"count": 5, "shortest_Å": 2.33, "mean_Å": 2.48}, "Ti": {"count": 6, "shortest_Å": 2.73, "mean_Å": 2.98}}, "charge_e": -1.31, "volume_Å³": 19.7, "moment_μB": 0.0, "atoms_near": "Si 0.51 1.69 1.51; Si -1.88 -1.09 -0.89; Si 1.73 -0.38 -1.60; Si -1.24 1.21 -1.87; Ti -0.30 -2.04 1.80; Si 2.18 -1.71 0.39; Ti 1.28 2.11 -1.31; Ti -2.61 1.15 0.61; Ti 2.23 0.09 2.07; Ti 0.27 -2.57 -1.64; Ti -0.89 0.22 3.22"}, "host_atoms_displaced_over_1_Å_at_the_start": {"Si": 1, "Ti": 1}, "rise_in_the_cell's_pressure_on_insertion_GPa": 1.36, "estimated_change_at_a_relaxed_volume_eV": {"solution_energy": -0.07, "barrier": -0.06}, "at_the_top": {"neighbours": {"Si": {"count": 5, "shortest_Å": 2.33, "mean_Å": 2.54}, "Ti": {"count": 5, "shortest_Å": 2.72, "mean_Å": 2.89}}, "charge_e": -1.26, "volume_Å³": 19.7, "moment_μB": 0.0}, "moving_most_across_the_top": "the guest", "at_the_end": {"neighbours": {"Si": {"count": 4, "shortest_Å": 2.29, "mean_Å": 2.43}, "Ti": {"count": 6, "shortest_Å": 2.63, "mean_Å": 2.86}}, "charge_e": -1.4, "volume_Å³": 20.7, "moment_μB": 0.0}, "jump_Å": 2.18, "neighbours_left_behind": 5, "other_atoms_that_moved_over_1_Å": ["Si 1.8", "Si 1.7", "Ti 1.5"], "band": [[0.0, 0.0], [0.3, 0.04], [0.6, 0.8], [1.4, 1.5], [1.9, 1.26], [2.1, 0.97], [2.2, 0.94]], "other_bands'_tops_eV": ["1.54", "1.84", "1.67 (to no well)", "2.00 (unfinished)", "2.03 (unfinished)"], "moved_with_spin": false, "rise_in_the_cell's_pressure_from_start_to_top_GPa": 0.55}}, {"cell": 3, "solution_energy_eV": {"r²SCAN": -0.98, "PBEsol": -1.03, "RPBE": -0.97}, "barrier_eV": {"r²SCAN": 1.08, "PBEsol": 1.12, "RPBE": 1.03}, "top_over_the_element_eV": {"r²SCAN": 0.1, "PBEsol": 0.08, "RPBE": 0.07}, "end_over_start_eV": {"r²SCAN": 0.87, "PBEsol": 0.84, "RPBE": 0.8}, "log10_of_the_hop's_rate_per_s": {"100 °C": {"r²SCAN": -1.8, "PBEsol": -2.2, "RPBE": -1.1, "spread": 1.1}, "400 °C": {"r²SCAN": 5.0, "PBEsol": 4.8, "RPBE": 5.4, "spread": 0.6}}, "in_r²SCAN": {"start's_distance_from_the_void_Å": 0.8, "at_the_start": {"neighbours": {"Si": {"count": 4, "shortest_Å": 2.32, "mean_Å": 2.44}, "Ti": {"count": 8, "shortest_Å": 2.61, "mean_Å": 2.92}}, "charge_e": -1.44, "volume_Å³": 19.4, "moment_μB": 0.0, "atoms_near": "Si 1.08 1.27 -1.61; Si -2.17 0.70 -0.51; Si 0.72 -1.76 -1.56; Ti -0.62 -0.49 2.49; Si 1.88 -0.02 1.86; Ti 1.23 2.24 1.03; Ti 2.76 -0.35 -0.58; Ti -2.01 -1.96 -0.43; Ti 1.18 -2.43 1.03; Ti -1.30 -0.19 -2.79; Ti -1.54 2.01 1.83; Ti -1.05 2.62 -1.50"}, "host_atoms_displaced_over_1_Å_at_the_start": {"Si": 1}, "rise_in_the_cell's_pressure_on_insertion_GPa": 1.43, "estimated_change_at_a_relaxed_volume_eV": {"solution_energy": -0.07, "barrier": -0.01}, "at_the_top": {"neighbours": {"Si": {"count": 3, "shortest_Å": 2.31, "mean_Å": 2.36}, "Ti": {"count": 8, "shortest_Å": 2.66, "mean_Å": 2.99}}, "charge_e": -1.46, "volume_Å³": 20.6, "moment_μB": 0.0, "atoms_near": "Si 1.10 -1.93 -0.62; Si 0.69 2.07 -0.92; Si -1.68 1.62 0.56; Ti -2.47 -0.90 0.41; Ti 2.62 0.55 0.18; Ti -1.69 1.01 -2.06; Ti 1.43 -1.61 1.87; Ti -0.71 0.53 2.86; Si -0.70 -2.86 0.56; Ti -1.01 -2.01 -2.16; Si 1.85 0.82 2.63; Ti 0.69 2.86 1.61; Ti 1.47 0.25 -3.05"}, "moving_most_across_the_top": "Si, 2.3 Å from the guest", "at_the_end": {"neighbours": {"Si": {"count": 3, "shortest_Å": 2.35, "mean_Å": 2.45}, "Ti": {"count": 7, "shortest_Å": 2.68, "mean_Å": 2.91}}, "charge_e": -1.38, "volume_Å³": 21.4, "moment_μB": 0.0}, "jump_Å": 1.99, "neighbours_left_behind": 5, "other_atoms_that_moved_over_1_Å": ["Si 2.0", "Si 1.3", "Si 1.3", "Ti 1.1", "Si 1.0"], "band": [[0.0, 0.0], [0.1, 0.17], [0.3, 0.33], [0.7, 0.66], [1.0, 0.9], [1.4], [1.6, 0.93], [1.8, 0.9], [2.0, 0.8], [2.0, 0.89], [2.0, 0.86]], "band's_warnings": ["neb_end_point"], "other_bands'_tops_eV": ["1.65", "1.65", "1.80", "1.80 (unfinished)", "1.80 (unfinished)", "2.18 (unfinished)"], "moved_with_spin": false, "rise_in_the_cell's_pressure_from_start_to_top_GPa": 0.12}}, {"cell": 3, "solution_energy_eV": {"r²SCAN": 0.12, "PBEsol": -0.11, "RPBE": 0.03}, "barrier_eV": {"r²SCAN": 0.66, "PBEsol": 0.77, "RPBE": 0.67}, "top_over_the_element_eV": {"r²SCAN": 0.78, "PBEsol": 0.66, "RPBE": 0.7}, "end_over_start_eV": {"r²SCAN": -0.3, "PBEsol": -0.17, "RPBE": -0.22}, "log10_of_the_hop's_rate_per_s": {"100 °C": {"r²SCAN": 4.0, "PBEsol": 2.5, "RPBE": 3.9, "spread": 1.5}, "400 °C": {"r²SCAN": 8.2, "PBEsol": 7.4, "RPBE": 8.2, "spread": 0.8}}, "in_r²SCAN": {"start's_distance_from_the_void_Å": 0.5, "at_the_start": {"neighbours": {"Si": {"count": 5, "shortest_Å": 2.44, "mean_Å": 2.67}, "Ti": {"count": 6, "shortest_Å": 2.41, "mean_Å": 2.77}}, "charge_e": -1.05, "volume_Å³": 17.8, "moment_μB": 0.0, "atoms_near": "Ti 0.97 2.15 -0.46; Si 1.84 -1.56 -0.37; Si -0.10 -1.18 -2.23; Ti 0.25 -0.66 2.44; Ti -2.26 -0.29 -1.14; Si -1.60 2.16 0.26; Si -2.16 -1.30 1.27; Ti -0.44 -2.80 -0.08; Si 1.30 1.60 2.01; Si -0.47 1.28 -2.70; Ti 2.02 0.33 -2.24; Ti 3.11 0.16 0.82; Si -1.84 0.72 2.79"}, "host_atoms_displaced_over_1_Å_at_the_start": {}, "rise_in_the_cell's_pressure_on_insertion_GPa": 1.3, "estimated_change_at_a_relaxed_volume_eV": {"solution_energy": -0.06, "barrier": -0.02}, "at_the_top": {"neighbours": {"Si": {"count": 3, "shortest_Å": 2.31, "mean_Å": 2.43}, "Ti": {"count": 5, "shortest_Å": 2.44, "mean_Å": 2.8}}, "charge_e": -1.11, "volume_Å³": 18.7, "moment_μB": 0.0, "atoms_near": "Si -0.93 2.05 -0.53; Si -1.43 -1.84 0.72; Ti 1.06 -1.02 1.95; Ti -1.52 -0.75 -1.80; Ti 1.82 1.39 -1.03; Si -1.07 0.35 2.28; Si 0.80 -1.37 -2.61; Si 2.59 0.97 1.48; Ti 0.37 -3.09 -0.64; Si 2.52 -1.79 -0.88; Ti 0.87 3.10 1.09; Si 0.40 0.93 -3.26"}, "moving_most_across_the_top": "the guest", "at_the_end": {"neighbours": {"Si": {"count": 4, "shortest_Å": 2.47, "mean_Å": 2.68}, "Ti": {"count": 6, "shortest_Å": 2.41, "mean_Å": 2.74}}, "charge_e": -1.04, "volume_Å³": 18.0, "moment_μB": 0.0}, "jump_Å": 3.74, "neighbours_left_behind": 8, "other_atoms_that_moved_over_1_Å": [], "band": [[0.0, 0.0], [0.2, 0.13], [1.1, 0.63], [1.7, 0.3], [2.1, 0.31], [2.6, 0.21], [3.1, 0.04], [3.7, -0.32], [3.7, -0.32], [3.7, -0.35], [3.7, -0.35]], "band's_warnings": ["neb_end_point"], "other_bands'_tops_eV": ["0.63", "0.63", "0.66", "0.66", "1.25 (unfinished)"], "moved_with_spin": false, "rise_in_the_cell's_pressure_from_start_to_top_GPa": 0.24}}], "run_times": ["a search for paths on the learned potential PET-MAD-S 1.6 (109 atoms): 2,340 s on 16 vCPUs (AMD EPYC).", "r²SCAN relaxations and elastic bands in our DFT code, for a guest in a void, 17 runs (109 atoms): 14 to 145 s each on one H100.", "searches for saddles and their ends with a learned potential, and not DFT, 7 runs (109 atoms): 47 to 161 s each on one shared H100.", "searches for lower electronic states, and single points in r²SCAN, PBEsol and RPBE, in our DFT code, 8 runs (108 to 109 atoms): 34 to 123 s each on one H100.", "a search for paths on the learned potential PET-MAD-S 1.6 (109 atoms): 1,632 s on 4 vCPUs (AMD EPYC).", "r²SCAN relaxation of an element's crystal in our DFT code (1 atoms): 9 s on 8 vCPUs (AMD EPYC).", "PBEsol relaxation of an element's crystal in our DFT code (1 atoms): 9 s on 8 vCPUs (AMD EPYC).", "RPBE relaxation of an element's crystal in our DFT code (1 atoms): 8 s on 8 vCPUs (AMD EPYC).", "searches for lower electronic states, and single points in r²SCAN, PBEsol and RPBE, in our DFT code, 2 runs (108 atoms): 31 to 33 s each on one H200."]}